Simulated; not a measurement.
{"formula": "BaIr12B6", "space_group": "R-3m", "property": "Bader charges", "method": {"name": "r²SCAN, with Bader's analysis of the density", "program": "our DFT code", "known_error": "In our tests on over 100 crystals, our DFT code's and VASP's mean charges of an element differed by 0.01 e in the median, and by about 0.3 e at most, in perchlorates, where our DFT code's match a calculation with all the electrons."}, "notes": ["Sites are numbered by element in the order of the structure's list, and are given only where an element's atoms differ by 0.05 e or more.", "A Bader charge is not an oxidation state: in a salt it's usually smaller, and in an alloy it also counts how the atoms share the space.", "Our own script averages the atoms' charges, and gives any maximum of the density on a bond between two like atoms of a non-metal or metalloid to those atoms.", "Electrons between the atoms, as in an electride, count as an atom's unless the density has a maximum there.", "The values leave out spin–orbit coupling."], "values": {"mean_charges_e": {"Ba": 1.35, "Ir": -0.2, "B": 0.18}, "charges_of_unlike_sites_e": {"Ir1": -0.26, "Ir2": -0.15}, "mean_basin_volumes_Å3": {"Ba": 21.8, "Ir": 15.7, "B": 6.6}}, "structure": {"cell": {"a": 10.247, "c": 8.247}, "sites": [["Ba", "3a", 0, 0, 0], ["Ir", "18g", 0.3647, 0, 0.5], ["Ir", "18h", 0.0887, 0.9113, 0.3631], ["B", "18h", 0.1444, 0.8556, 0.6284]], "relaxed_in": "r²SCAN", "starting_structure": "a calculated one from the Alexandria database"}, "ground_state": {"method": "r²SCAN", "program": "our DFT code", "energy_above_hull_meV_per_atom": 31, "magnetic_order": "none"}, "run_times": {"this_property": ["Our DFT code, r²SCAN single point with Bader charges (19 atoms, 350 k-points): 22 s on 16 vCPUs (AMD EPYC)."]}}